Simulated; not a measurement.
{"formula": "Ca2AgCuF8", "space_group": "P-1", "property": "electronic permittivity and Born charges", "method": {"name": "HSE06 perturbation theory, with the ions held, on the structure from r²SCAN, in its magnetic order", "program": "dft", "known_error": "In our tests of HSE06 on 15 magnetic insulators, beside four in which it gave no value or didn't finish, the electronic permittivity was typically 6% from the measured one, and no crystal's mean error was much over 10%, except in two compounds of Eu, whose values were 20 and 51% too high, but no tested crystal had a moment on a 4d or 5d metal."}, "notes": ["The indices and the reflectance, at normal incidence, hold well below the gap and above the vibrations, and the polarisability is by Clausius and Mossotti's relation. A single permittivity is a mean over directions, and the single index and the reflectance follow from the mean electronic permittivity. The principal indices are listed lowest first, and the birefringence is their spread.", "Tensors have x along a and y in the plane of a and b, and a Born tensor is that of the atom at its site's listed position, with a row for each direction of the field. An element's sites are numbered in the structure's order.", "The structure's stability wasn't tested in HSE06.", "The remaining notes are on the crystal's structure and ground state.", "r²SCAN can choose the wrong magnetic order, or give one to a crystal that really has none."], "caution": "Some of these results are doubtful; see the notes after them.", "values": {"electronic_permittivity": 2.41, "refractive_index": 1.55, "principal_refractive_indices": [1.466, 1.568, 1.622], "birefringence": 0.155, "reflectance_below_the_gap": 0.047, "electronic_polarisability_Å3_per_formula_unit": 12.2, "electronic_permittivity_tensor": [[2.38, -0.17, -0.07], [-0.17, 2.46, -0.16], [-0.07, -0.16, 2.4]], "born_charges_e": [{"site": "Ag", "mean": 2.15, "tensor": [[2.18, -0.36, -0.13], [-0.47, 2.2, -0.38], [-0.14, -0.35, 2.06]]}, {"site": "Ca", "mean": 2.46, "tensor": [[2.37, -0.14, 0.01], [0.03, 2.62, -0.01], [-0.01, -0.16, 2.38]]}, {"site": "Cu", "mean": 2.01, "tensor": [[1.9, -0.31, -0.23], [-0.36, 1.95, -0.35], [-0.2, -0.25, 2.17]]}, {"site": "F1", "mean": -1.15, "tensor": [[-1.09, -0.12, 0.04], [-0.11, -1.15, 0.35], [0.09, 0.39, -1.2]]}, {"site": "F2", "mean": -1.12, "tensor": [[-1.04, -0.11, 0.08], [-0.08, -1.08, 0.21], [0.08, 0.28, -1.24]]}, {"site": "F3", "mean": -1.12, "tensor": [[-1.07, 0.3, 0.03], [0.26, -1.18, -0.03], [0, -0.09, -1.11]]}, {"site": "F4", "mean": -1.14, "tensor": [[-1.21, 0.4, 0.03], [0.32, -1.28, -0.15], [0.01, -0.12, -0.94]]}]}, "structure": {"cell": {"a": 3.907, "b": 5.327, "c": 7.8, "alpha": 82.27, "beta": 88.85, "gamma": 82.08}, "sites": [["Ag", "1a", 0, 0, 0], ["Ca", "2i", 0.4966, 0.4894, 0.2556], ["Cu", "1b", 0, 0, 0.5], ["F", "2i", 0.0534, 0.2706, 0.7796], ["F", "2i", 0.0581, 0.2232, 0.2948], ["F", "2i", 0.4041, 0.7608, 0.4714], ["F", "2i", 0.449, 0.7467, 0.9739]], "relaxed_in": "r²SCAN", "starting_structure": "a calculated one from the Alexandria database"}, "ground_state": {"method": "r²SCAN", "program": "dft", "energy_above_hull_meV_per_atom": 37, "magnetic_order": "ferrimagnetic"}, "notes_on_the_results": {"notes": ["Where the gap without exact exchange is narrow or closed, as it is here, HSE06's electronic permittivity can be far off.", "The remaining notes are on the crystal's structure and ground state.", "Without a U, the gap in r²SCAN of a compound with moments on an open d shell can be several times too narrow."]}, "run_times": {"this_property": ["HSE06 single point (12 atoms, 64 k-points, spin-polarised): 65 s on 16 vCPUs (Intel Xeon).", "HSE06 DFPT permittivity and Born charges with their ground state (12 atoms, 64 k-points, further k-points of its own for the field's response, spin-polarised): 3.1 min on 32 vCPUs (AMD EPYC).", "Together these used 1.9 vCPU-hours."]}}